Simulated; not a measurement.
{"formula": "LiSc2Te3", "space_group": "Immm", "property": "plasma frequency and Fermi velocity", "method": {"name": "r²SCAN+rVV10", "program": "The DFT code and BoltzTraP2 26.3.1", "known_error": "In our tests on 28 metals, its plasma frequencies missed the measured ones by 13% in the median and were mostly too high, most of all in the magnets Fe and FeSn, at 1.7 and 2.6 times the measured."}, "notes": ["BoltzTraP2 interpolated the bands from 578 irreducible k-points. The sums over the Fermi surface are at 300 K, without spin–orbit coupling. The plasma frequency is Drude's, unscreened. All electrons are taken to have one mean free path λ, which isn't calculated. Correlations that make electrons heavier are left out."], "values": {"plasma_frequency_eV": 3.02, "rms_fermi_velocity_1e5_m_per_s": 4.43, "resistivity_times_mean_free_path_1e-16_ohm_m2": 24.6, "lowest_plasma_frequency_eV": 2.39, "highest_plasma_frequency_eV": 3.42, "resistivity_times_mean_free_path_along_best_axis_1e-16_ohm_m2": 18.5, "resistivity_times_mean_free_path_along_worst_axis_1e-16_ohm_m2": 36.5}, "structure": {"cell": {"a": 4.118, "b": 5.862, "c": 12.528}, "sites": [["Li", "2a", 0, 0, 0], ["Sc", "4i", 0, 0, 0.3344], ["Te", "2d", 0.5, 0, 0.5], ["Te", "4j", 0.5, 0, 0.1668]], "relaxed_in": "r²SCAN+rVV10", "starting_structure": "a calculated one from the Alexandria database"}, "ground_state": {"method": "r²SCAN+rVV10", "program": "dft", "energy_above_hull_meV_per_atom": 30, "magnetic_order": "none"}, "notes_on_the_results": {"notes": ["The plasma frequency is 3.42 eV along a, 3.15 along b and 2.39 along c, with a root mean square of 3.02. On their own k-mesh, these sums have 0.45 states per eV and atom at the Fermi level.", "The resistivity times λ is 18.5 × 10⁻¹⁶ Ω m² along a, 24.8 along b and 36.5 along c, with a harmonic mean of 24.6."]}, "run_times": {"this_property": ["r²SCAN+rVV10 single point with band energies (6 atoms, 320 k-points, bands at 93 k-points): 16 s on 4 vCPUs (Intel Xeon).", "r²SCAN+rVV10 single point with band energies, 4 runs (6 atoms, 320 k-points): from 8 s to 16 s (both of those: bands at 320 k-points) on 16 vCPUs (Intel Xeon), summing to 42 s.", "BoltzTraP2, band interpolation and Boltzmann transport, 3 runs (6 atoms, 4 bands): from 3 s (93 irreducible k-points) to 4 s (578 irreducible k-points) on 4 vCPUs (Intel Xeon), summing to 10 s.", "Together these used 13 vCPU-minutes."]}}